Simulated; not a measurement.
{"formula": "AcTeBr", "space_group": "Pnma", "property": "spin–orbit splittings at the band edges", "method": {"name": "r²SCAN with spin–orbit coupling", "program": "dft", "known_error": "In our tests on 11 semiconductors with no atom heavier than tellurium, r²SCAN's split-off energies were typically 5% under the measured ones (in Carrier and Wei, arXiv:cond-mat/0403409), while its gaps are usually too narrow, and its spin splittings have had only one test against measurement (Sakano et al., arXiv:1205.3005)."}, "notes": ["The bands, and so the gap, were made self-consistent with spin–orbit coupling, with no atom moved.", "The crystal has an inversion, which with time reversal keeps every level twofold, so no band's spins are split.", "The remaining notes are on the crystal's structure and ground state.", "The gap in r²SCAN+rVV10 is typically 20 to 30% too narrow, by our tests.", "With spin–orbit coupling a gap in r²SCAN+rVV10 is usually too narrow, so it needn't be nearer the real one than the gap without."], "values": {"r²SCAN_gap_without_the_coupling_eV": 1.44, "r²SCAN_gap_with_the_coupling_eV": 1.21, "valence_top_at": "Γ", "conduction_bottom_at": "Γ", "valence_spin_splitting_meV": 0, "valence_spin_splitting_coefficient_α_eV_Å": 0, "conduction_spin_splitting_meV": 0, "conduction_spin_splitting_coefficient_α_eV_Å": 0}, "structure": {"cell": {"a": 8.339, "b": 4.742, "c": 9.95}, "sites": [["Ac", "4c", 0.2483, 0.25, 0.1333], ["Te", "4c", 0.0422, 0.25, 0.8289], ["Br", "4c", 0.1346, 0.25, 0.4405]], "relaxed_in": "r²SCAN+rVV10", "starting_structure": "a guess, made by putting other elements into another crystal's structure, and relaxing or resizing it with learned potentials"}, "ground_state": {"method": "r²SCAN+rVV10", "program": "dft", "energy_above_hull_meV_per_atom": 0, "magnetic_order": "none"}, "notes_on_the_results": {"notes": ["Without the coupling, the valence edge at Γ has three levels within 294 meV. With it, the second pair of levels there lies 162 meV lower than the first, and the third 788 meV lower. The closest fit to one threefold level has a split-off energy of 677 meV. That doesn't count as a value, since without the coupling another level lies 452 meV lower, and the coupling here may be strong enough to mingle the two.", "Without the coupling, the conduction edge isn't a threefold level that lies clear of the other bands, so it gets no split-off energy."]}, "run_times": {"this_property": ["r²SCAN single point, 2 runs (12 atoms): 27 s (45 k-points) and 50 s (108 k-points) on 4 vCPUs (Intel Xeon).", "r²SCAN single point with band energies (12 atoms, 45 k-points, bands at 54 k-points): 9 s on 16 vCPUs (AMD EPYC).", "r²SCAN single point with band energies (12 atoms, 45 k-points, bands at 4 k-points): 34 s on 4 vCPUs (Intel Xeon).", "r²SCAN+SOC single point with band energies (12 atoms, 45 k-points, with a search for the band edges over many further k-points): 7.5 min on 16 vCPUs (Intel Xeon).", "Together these used 2.2 vCPU-hours."]}}